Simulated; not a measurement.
{"fragment": "CH2CH2OH", "formula": "C2H5O", "covered_by": "dmpd*, 2 in the cell, or 1.3 a nm²", "abbreviations": {"dmpd": "2,4-dimethylpentadienyl, C7H11"}, "face": "Ru(0001)", "about": "Part of a network of reactions for the thermal atomic layer deposition of Ru on itself. The slab was cut from the crystal at rev-vdW-DF2's lattice (a = 2.711, c = 4.276 Å), and is 6.4 Å thick, with its lowest 50% of atoms held. In rev-vdW-DF2's tests of this slab with Cl, CO and an adatom, a finer k-mesh than the energies' moved an energy of adsorption by up to 0.01 eV (0.5%), a wider cell (where the site was the same) by 0.01 eV (0.6%), and more held layers by 0.07 eV (3.3%), where the percentages are of those energies' mean size.", "method": "Plane-wave PAW DFT in our DFT code. rev-vdW-DF2 made the structures and vibrations, from starts that learned potentials proposed, and r²SCAN+rVV10, optB88-vdW and RPBE are single points on those structures. optB88-vdW is close kin to rev-vdW-DF2, so their agreement shows little. RPBE has no dispersion, so it binds large fragments too weakly, to the slab and to each other. A star marks what is adsorbed. Energies are electronic, with no zero-point energy unless they say so. PET-MAD ran with D3 dispersion. The slab is Ru100, with its lowest 50 atoms held, in a cell of 1.59 nm² by 25 Å, with a dipole correction. Its k-mesh is 2×2 shifted for structures and 3×3 shifted for energies, which are extrapolated from a Gaussian smearing of 0.2 eV. Each energy had a search for lower electronic states. rev-vdW-DF2's also tested for a magnet, and the other methods have spin only where it found one. In a bond or a structure the slab's atoms are marked (s) and the layer's (l), and z is from the slab's highest atom under the layer alone. Atoms count as bonded within 1.22 times the sum of their covalent radii plus 0.1 Å, and hollows of different stacking aren't told apart. Wavenumbers are with the slab held still, so by the reduced mass the stretch of a bond to one of its atoms is too low, by up to about half where that atom is much the lighter. The layer is held still too, so the stretch of a heavy atom's bond to one of its light atoms can be several times too low. The layer's copies are spectators, and whatever the equation names is added to them. Every structure has that same count, which stay whole on the slab but are arranged anew, and its energy is taken against the layer alone, as its own search arranged it, which needn't be the lowest way. What is added can squeeze the spectators into the rest of a small cell, which can cost more than on a wide face at this coverage. Only a metal atom that is added, bare or in a complex, may bond to spectators, and not if one of its ligands is their like. Any other bond to one counts as another species, and so as another step. Whether such a layer would form, or last at a process's temperature, isn't tested here.", "the_layer_alone_in_rev-vdW-DF2": {"copies_by_their_bonds": {"C to 1 Ru (×3); C to 3 Ru (×2); H to 1 Ru": 2}}, "known_errors": ["Against 9 binding energies of H, O and small molecules on Ru, Rh and Ir, derived from measurements, the mean absolute error was 0.33 eV (29% of the mean size) in rev-vdW-DF2, 0.49 (43%) in r²SCAN+rVV10, 0.33 (29%) in optB88-vdW and 0.29 (25%) in RPBE. In rev-vdW-DF2, all of them were too strong. RPBE's error is mostly that of NH₃ and two alkanes, which it binds too weakly or not at all. In rev-vdW-DF2, 7 differences between them of over 0.2 eV (0.61 on average) were 25% off, and 100% had the right sign. So rev-vdW-DF2 missed our pass mark (0.2 eV and 25%, with differences under 50% off and 85% right in sign). Trends between faces are barely tested. No measured case had a halogen, a precursor or a large ligand, or was on Mo or a compound.", "That check is of clean faces. Among spectators only two values were checked, water's binding among O on Ru and CO's barrier to burning among O on Rh (with 0.44 of a layer, against the measured 0.5), and the mean absolute error was 0.18 eV (20% of the mean size) in rev-vdW-DF2, 0.33 (37%) in r²SCAN+rVV10, 0.18 (21%) in optB88-vdW and 0.27 (30%) in RPBE. These are too few for a pass.", "A lower arrangement may exist. A fragment that is no step's reactant has seldom had such a start.", "Of 161 random states and tops on covered faces, a search twice as long from another seed found one lower by over 0.1 eV for 29 (18%), by 1.12 eV at most, and only a higher one for 25. It found one for 1 of the 2 that had none.", "In 14 random cases with no spin in the narrower cells, VASP's r²SCAN+rVV10 gave the saddles' heights over their two ends within 0.008 eV of this program's on average (1.0% of their mean size), and 0.04 eV at worst."], "search": "The learned potential PET-MAD relaxed 73 starts, and then 32 changes to the lowest. Some were set aside, as a spectator broke up (5 starts); it broke up (3 starts). Another learned potential relaxed the lowest again. DFT relaxed 3 of the proposed structures.", "reaction": "2 CH4(g) + H2O(g) → CH2CH2OH* + 2.5 H2(g)", "its_energy_eV": {"covered": {"rev-vdW-DF2": 1.36, "r²SCAN+rVV10": 1.41, "optB88-vdW": 1.28, "RPBE": 2.69, "range": "1.41 eV, 84% of their mean size (0.13 eV without RPBE)", "signs": "agree"}, "clean": {"rev-vdW-DF2": 1.19, "r²SCAN+rVV10": 1.17, "optB88-vdW": 1.22, "RPBE": 2.5}}, "rise_from_the_clean_face_eV": {"rev-vdW-DF2": 0.17, "r²SCAN+rVV10": 0.24, "optB88-vdW": 0.06, "RPBE": 0.18, "range": "0.18 eV, 111% of their mean size (0.18 eV without RPBE)", "signs": "agree"}, "in_rev-vdW-DF2": {"bonded": "C to 1 Ru; O to 1 Ru", "bonded_on_the_clean_face": "C to 2 Ru; H to 1 Ru; O to 1 Ru", "bonds_to_the_slab_Å": {"C1–Ru(s)": [2.17], "O7–Ru(s)": [2.23]}, "own_bonds_Å": {"C1–H2": 1.1, "C1–H3": 1.11, "C1–C4": 1.51, "C4–H5": 1.11, "C4–H6": 1.11, "C4–O7": 1.47, "O7–H8": 0.98}, "bader_charge_e": -0.3, "bader_charges_e": {"C1": -0.17, "H2": -0.01, "H3": -0.03, "C4": 0.42, "H5": -0.0, "H6": -0.0, "O7": -1.05, "H8": 0.55}, "work_function_eV": {"the_layer_alone": 3.85, "with_it": 3.62}, "wavenumbers_cm-1": "80 109 127 232 272 384 429 517 625 838 907 996 1030 1098 1193 1220 1345 1375 1431 2814 2876 2901 2948 3505", "to_the_nearest_spectators_Å": ["H3–H(l) 2.43", "H2–H(l) 2.49"], "structure_Å": "C1 0.00 0.00 2.08; H2 0.86 -0.56 2.49; H3 -0.91 -0.52 2.43; C4 0.02 1.39 2.66; H5 -0.10 1.41 3.76; H6 0.95 1.93 2.39; O7 -1.12 2.14 2.11; H8 -1.02 3.09 2.32; Ru(s) 0.17 -0.13 -0.07; Ru(s) -1.17 2.22 -0.12; H(l) -1.47 -2.81 1.83; H(l) 3.31 -0.56 2.06"}, "notes": ["Some of the clean face's values are from a cell of another width."], "run_times": ["a search for a fragment's layers with the learned potential PET-MAD (244 atoms): 5,777 s on 16 vCPUs (AMD EPYC).", "anneals by molecular dynamics, and relaxations with a learned potential, and not DFT (136 atoms): 109 s on one shared H100.", "relaxations with a learned potential, and not DFT, 2 runs (136 to 144 atoms): 1 to 2 s each on one shared H100.", "rev-vdW-DF2 relaxation of a slab in our DFT code, 7 runs (136 to 144 atoms): 272 to 883 s each on 16 vCPUs (AMD EPYC, Intel Xeon).", "rev-vdW-DF2 single point on a slab in our DFT code, with a search for lower electronic states, 4 runs (136 to 144 atoms): 92 to 3,859 s each on 16 vCPUs (AMD EPYC, Intel Xeon).", "a search for a fragment's poses with the learned potential PET-MAD (108 atoms): 520 s on 16 vCPUs (Intel Xeon).", "a search for a fragment's poses among spectators with the learned potential PET-MAD (144 atoms): 464 s on 16 vCPUs (AMD EPYC).", "r²SCAN+rVV10 single point on a slab in our DFT code, with a search for lower electronic states, 2 runs (136 to 144 atoms): 489 to 497 s each on 16 vCPUs (AMD EPYC).", "optB88-vdW single point on a slab in our DFT code, with a search for lower electronic states, 2 runs (136 to 144 atoms): 145 to 278 s each on 16 vCPUs (AMD EPYC, Intel Xeon).", "RPBE single point on a slab in our DFT code, with a search for lower electronic states, 2 runs (136 to 144 atoms): 108 to 117 s each on 16 vCPUs (AMD EPYC).", "rev-vdW-DF2 force constants of an adsorbate by finite differences in our DFT code, 2 runs (144 atoms): 906 to 2,716 s each on 16 vCPUs (AMD EPYC, Intel Xeon)."]}